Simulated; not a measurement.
{"fragment": "H2O", "formula": "H2O", "covered_by": "(Cp)*, 3 in the cell, or 1.9 a nm²", "abbreviations": {"Cp": "cyclopentadienyl, C5H5"}, "face": "Ru(0001)", "about": "Part of a network of reactions for the thermal atomic layer deposition of Ru on itself. The slab was cut from the crystal at rev-vdW-DF2's lattice (a = 2.711, c = 4.276 Å), and is 6.4 Å thick, with its lowest 50% of atoms held. In rev-vdW-DF2's tests of this slab with Cl, CO and an adatom, a finer k-mesh than the energies' moved an energy of adsorption by up to 0.01 eV (0.5%), a wider cell (where the site was the same) by 0.01 eV (0.6%), and more held layers by 0.07 eV (3.3%), where the percentages are of those energies' mean size.", "method": "Plane-wave PAW DFT in our DFT code. rev-vdW-DF2 made the structures and vibrations, from starts that learned potentials proposed, and r²SCAN+rVV10, optB88-vdW and RPBE are single points on those structures. optB88-vdW is close kin to rev-vdW-DF2, so their agreement shows little. RPBE has no dispersion, so it binds large fragments too weakly, to the slab and to each other. A star marks what is adsorbed. Energies are electronic, with no zero-point energy unless they say so. PET-MAD ran with D3 dispersion. The slab is Ru100, with its lowest 50 atoms held, in a cell of 1.59 nm² by 22.5 Å, with a dipole correction. Its k-mesh is 2×2 shifted for structures and 3×3 shifted for energies, which are extrapolated from a Gaussian smearing of 0.2 eV. Each energy had a search for lower electronic states. rev-vdW-DF2's also tested for a magnet, and the other methods have spin only where it found one. In a bond or a structure the slab's atoms are marked (s) and the layer's (l), and z is from the slab's highest atom under the layer alone. Atoms count as bonded within 1.22 times the sum of their covalent radii plus 0.1 Å, and hollows of different stacking aren't told apart. Wavenumbers are with the slab held still, so by the reduced mass the stretch of a bond to one of its atoms is too low, by up to about half where that atom is much the lighter. The layer is held still too, so the stretch of a heavy atom's bond to one of its light atoms can be several times too low. The layer's copies are spectators, and whatever the equation names is added to them. Every structure has that same count, which stay whole on the slab but are arranged anew, and its energy is taken against the layer alone, as its own search arranged it, which needn't be the lowest way. What is added can squeeze the spectators into the rest of a small cell, which can cost more than on a wide face at this coverage. Only a metal atom that is added, bare or in a complex, may bond to spectators, and not if one of its ligands is their like. Any other bond to one counts as another species, and so as another step. Whether such a layer would form, or last at a process's temperature, isn't tested here.", "the_layer_alone_in_rev-vdW-DF2": {"copies_by_their_bonds": {"C to 1 Ru (×5)": 3}}, "known_errors": ["Against 9 binding energies of H, O and small molecules on Ru, Rh and Ir, derived from measurements, the mean absolute error was 0.33 eV (29% of the mean size) in rev-vdW-DF2, 0.49 (43%) in r²SCAN+rVV10, 0.33 (29%) in optB88-vdW and 0.29 (25%) in RPBE. In rev-vdW-DF2, all of them were too strong. RPBE's error is mostly that of NH₃ and two alkanes, which it binds too weakly or not at all. In rev-vdW-DF2, 7 differences between them of over 0.2 eV (0.61 on average) were 25% off, and 100% had the right sign. So rev-vdW-DF2 missed our pass mark (0.2 eV and 25%, with differences under 50% off and 85% right in sign). Trends between faces are barely tested. No measured case had a halogen, a precursor or a large ligand, or was on Mo or a compound.", "That check is of clean faces. Among spectators only two values were checked, water's binding among O on Ru and CO's barrier to burning among O on Rh (with 0.44 of a layer, against the measured 0.5), and the mean absolute error was 0.18 eV (20% of the mean size) in rev-vdW-DF2, 0.33 (37%) in r²SCAN+rVV10, 0.18 (21%) in optB88-vdW and 0.27 (30%) in RPBE. These are too few for a pass.", "A lower arrangement may exist. A fragment that is no step's reactant has seldom had such a start.", "Of 161 random states and tops on covered faces, a search twice as long from another seed found one lower by over 0.1 eV for 29 (18%), by 1.12 eV at most, and only a higher one for 25. It found one for 1 of the 2 that had none.", "In 14 random cases with no spin in the narrower cells, VASP's r²SCAN+rVV10 gave the saddles' heights over their two ends within 0.008 eV of this program's on average (1.0% of their mean size), and 0.04 eV at worst."], "search": "The learned potential PET-MAD relaxed 69 starts, and then 32 changes to the lowest. Another learned potential relaxed the lowest again. DFT relaxed 4 of the proposed structures.", "reaction": "H2O(g) → H2O*", "its_energy_eV": {"covered": {"rev-vdW-DF2": -0.51, "r²SCAN+rVV10": -0.65, "optB88-vdW": -0.51, "RPBE": 0.02, "range": "0.67 eV, 159% of their mean size (0.14 eV without RPBE)", "signs": "too near zero to tell"}, "clean": {"rev-vdW-DF2": -0.61, "r²SCAN+rVV10": -0.74, "optB88-vdW": -0.61, "RPBE": -0.17}}, "rise_from_the_clean_face_eV": {"rev-vdW-DF2": 0.1, "r²SCAN+rVV10": 0.1, "optB88-vdW": 0.1, "RPBE": 0.2, "range": "0.10 eV, 80% of their mean size (0.00 eV without RPBE)", "signs": "agree"}, "in_rev-vdW-DF2": {"bonded": "O to 1 Ru", "bonded_on_the_clean_face": "O to 1 Ru", "bonds_to_the_slab_Å": {"O1–Ru(s)": [2.38]}, "own_bonds_Å": {"O1–H2": 0.99, "O1–H3": 0.98}, "bader_charge_e": -0.02, "bader_charges_e": {"O1": -1.11, "H2": 0.54, "H3": 0.55}, "work_function_eV": {"the_layer_alone": 3.97, "with_it": 3.92}, "wavenumbers_cm-1": "126 127 190 213 440 544 1550 3390 3500", "to_the_nearest_spectators_Å": ["H2–H(l) 2.37", "O1–H(l) 2.49", "H2–H(l) 3.84"], "structure_Å": "O1 0.00 0.00 2.29; H2 -0.09 0.98 2.20; H3 0.98 -0.12 2.30; Ru(s) -0.14 -0.20 -0.07; H(l) -2.32 1.77 2.32; H(l) -0.28 -2.47 2.45; H(l) 2.36 3.92 2.55"}, "notes": ["Some of the clean face's values are from a cell of another width."], "run_times": ["a search for a fragment's layers with the learned potential PET-MAD (180 atoms): 3,117 s on 16 vCPUs (AMD EPYC).", "anneals by molecular dynamics, and relaxations with a learned potential, and not DFT (130 atoms): 112 s on one shared H100.", "relaxations with a learned potential, and not DFT, 2 runs (130 to 133 atoms): 1 to 2 s each on one shared H100.", "rev-vdW-DF2 relaxation of a slab in our DFT code, 8 runs (130 to 133 atoms): 338 to 1,756 s each on 16 vCPUs (AMD EPYC, Intel Xeon).", "rev-vdW-DF2 single point on a slab in our DFT code, with a search for lower electronic states, 5 runs (130 to 133 atoms): 76 to 2,732 s each on 16 vCPUs (AMD EPYC, Intel Xeon).", "a search for a fragment's poses with the learned potential PET-MAD (103 atoms): 114 s on 16 vCPUs (AMD EPYC).", "a search for a fragment's poses among spectators with the learned potential PET-MAD (133 atoms): 585 s on 16 vCPUs (AMD EPYC).", "r²SCAN+rVV10 single point on a slab in our DFT code, with a search for lower electronic states, 2 runs (130 to 133 atoms): 327 to 433 s each on 16 vCPUs (AMD EPYC).", "optB88-vdW single point on a slab in our DFT code, with a search for lower electronic states, 2 runs (130 to 133 atoms): 132 to 165 s each on 16 vCPUs (AMD EPYC, Intel Xeon).", "RPBE single point on a slab in our DFT code, with a search for lower electronic states, 2 runs (130 to 133 atoms): 126 to 183 s each on 16 vCPUs (AMD EPYC, Intel Xeon).", "rev-vdW-DF2 force constants of an adsorbate by finite differences in our DFT code (133 atoms): 715 s on 16 vCPUs (AMD EPYC)."]}